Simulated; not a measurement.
{"formula": "Ce3Al", "space_group": "P6_3/mmc", "property": "sound speeds, the Debye temperature, and rough estimates of the thermal conductivity", "method": {"name": "Christoffel's equation for sound, starting from the crystal as relaxed in vdW-DF3-opt2", "program": "VASP 6.6.1", "in_general": "The elastic constants, from strained cells in the ground state's own method, give the speeds and the Debye temperature. Cahill's model gives the conductivity of a glass, and Slack's formula a rough one for the crystal, with no scattering calculated and the anharmonicity guessed from Poisson's ratio. In our test on 51 measured crystals, with r²SCAN's elastic constants, Slack's was typically off by a factor of 2.6, either way. The ground state's own program gives the stresses. Our own scripts fit the elastic constants to them, and apply the published formulas."}, "structure": {"cell": {"a": 6.672, "c": 5.167}, "sites": [["Ce", "6h", 0.8196, 0.6392, 0.25], ["Al", "2c", "1/3", "2/3", 0.25]], "relaxed_in": "vdW-DF3-opt2", "starting_structure": "a measured one from the Crystallography Open Database"}, "values": {"longitudinal_sound_speed_of_a_polycrystal_in_km/s": null, "shear_sound_speed_of_a_polycrystal_in_km/s": null, "Debye_mean_of_the_sound_speeds_in_km/s": null, "highest_sound_speed_in_any_direction_in_km/s": null, "lowest_sound_speed_in_any_direction_in_km/s": null, "acoustic_impedance_of_a_polycrystal_in_MRayl": null, "Debye_temperature_from_the_elastic_constants_in_K": null, "least_lattice_thermal_conductivity_at_300_K_by_Cahill's_model_in_W/(m_K)": null, "lattice_thermal_conductivity_at_300_K_by_Slack's_formula_in_W/(m_K)": null}, "notes_on_the_results": {"notes": ["Sound, from the elastic constants by VASP's vdW-DF3-opt2: not settled, since a strained cell's calculation failed."]}, "run_times": {"this_calculation": ["The learned potential PET-OMat, finite-difference Hessian to precondition DFT's relaxation, 3 runs (8 atoms): 9 to 12 s each on 4 vCPUs (AMD EPYC), summing to 32 s.", "VASP, vdW-DF3-opt2 relaxation in a fixed cell for the elastic constants, 2 runs (8 atoms, 1,300 k-points, spin-polarised, 3 steps): 15 to 18 min each on 16 vCPUs.", "VASP, vdW-DF3-opt2 relaxation in a fixed cell for the elastic constants, unfinished (8 atoms, 1,300 k-points, spin-polarised): 6.0 h on 16 vCPUs (AMD EPYC).", "Together these used 105 vCPU-hours."]}}